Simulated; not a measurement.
{"formula": "MgCrP2O7", "space_group": "C2", "property": "surface energy and band edges", "of": {"face": "(2 0 -1)", "terminations": ["O, with O at 0.71 Å and O at 1.11 Å beneath it as cut", "O, with O at 0.40 Å and MgCrP2O2 at 0.78 Å beneath it as cut"]}, "method": {"name": "r²SCAN+U (U = 1 eV on Cr) on a slab", "program": "dft"}, "notes": ["The slab's two sides differ, so its energy and stress are their means, and any pair of numbers is in the order of the terminations.", "With a U, the d or f electrons at a face may have several states, and no other was sought.", "The slab is bare and stoichiometric. A learned potential (PET-OMat) chose its cut.", "The remaining notes are on the crystal's structure and ground state.", "In our tests on oxides, the gap in r²SCAN with a U missed measured ones by 0.5 eV on average, and was about as often too wide as too narrow.", "r²SCAN+U can choose the wrong magnetic order, or give one to a crystal that really has none."], "caution": "Some of these results are doubtful; see the notes after them.", "values": {"mean_surface_energy_J_per_m2": null, "ionisation_energy_eV": null, "electron_affinity_eV": null}, "structure": {"cell": {"a": 6.637, "b": 8.337, "c": 4.529, "beta": 105.02}, "sites": [["Mg", "2a", 0, 0, 0], ["Cr", "2a", 0, 0.3773, 0], ["P", "4c", 0.208, 0.677, 0.4098], ["O", "2b", 0, 0.6277, 0.5], ["O", "4c", 0.1268, 0.1865, 0.284], ["O", "4c", 0.1859, 0.8339, 0.2429], ["O", "4c", 0.2372, 0.5343, 0.2115]], "relaxed_in": "r²SCAN+U (U = 1 eV on Cr)", "starting_structure": "a calculated one from the Materials Project", "slab": {"atoms": 66, "thickness_A": 17.9, "surface_cell": {"a": 6.41, "b": 6.41, "gamma": 81.1}}}, "ground_state": {"method": "r²SCAN+U", "program": "dft", "energy_above_hull_meV_per_atom": 25, "magnetic_order": "antiferromagnetic", "kind_of_order_is_decided_in_this_method": false}, "notes_on_the_results": {"notes": ["As cut, the slab has an electric field inside, from a polar cut or from charge that passes between its sides, and it wasn't relaxed. Another termination of this face needn't have one. Such a field tilts a slab's levels, and makes its energy depend on its thickness. So its figures are unreliable, and none is given as a value.", "The cut breaks 4.9 Mg–O (2.22 Å) and 2.5 P–O (1.59 Å) bonds per nm², besides 4.9 Cr–O (2.62 Å) contacts, for the two new faces together.", "The remaining notes are on the crystal's structure and ground state.", "Another structure of this formula, one from the Materials Project in space group P-1, lies 14 meV per atom below the crystal.", "The magnetic order is undecided, since the lowest states are too close to rank with confidence."], "on_the_method": {"known_error": "None applies, since it gives no value."}}, "run_times": {"this_property": ["The learned potential PET-OMat, first guess at the structure, which DFT may not use (22 atoms): 10 s on 4 vCPUs (Intel Xeon).", "The learned potential PET-OMat, screening and relaxations of candidate slabs, 6 runs: from 2.4 min (at most 96 atoms, 1 face) to 7.6 min (at most 96 atoms, 9 faces) on 16 vCPUs, summing to 28 min.", "r²SCAN+U single point, 26 runs (spin-polarised): from 12 s (22 atoms, 4×4×4 k-mesh) to 23 min (132 atoms, 45 k-points, cell with vacuum) on 16 vCPUs, summing to 98 min.", "r²SCAN+U relaxation in a fixed cell, 6 runs (spin-polarised): from 51 s (22 atoms, 72 k-points, 7 steps) to 6.6 min (110 atoms, 12 k-points, cell with vacuum, 7 steps) on 16 vCPUs (AMD EPYC), summing to 18 min.", "r²SCAN+U single point with band energies (110 atoms, 20 k-points, bands at 17 k-points, spin-polarised, cell with vacuum): 5.9 min on 16 vCPUs (AMD EPYC).", "r²SCAN+U single point with band energies (22 atoms, 36 k-points, bands at 1 k-point, spin-polarised): 17 s on 4 vCPUs (AMD EPYC).", "HSE06 single point with band energies (22 atoms, 36 k-points, bands at 2 k-points, spin-polarised): 44 s on 16 vCPUs (AMD EPYC).", "HSE06 single point, unfinished (66 atoms, 6 k-points, spin-polarised, cell with vacuum): 13 h on 16 vCPUs (AMD EPYC).", "Together these used 240 vCPU-hours.", "These runs were for 6 cuts of its faces together."]}}